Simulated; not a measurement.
{"formula": "FeInTeO6", "space_group": "P4_2nm", "property": "effective masses", "method": {"name": "r²SCAN+U without spin–orbit coupling or phonons, as the bare bands' conductivity masses, averaged over each edge's carriers at 300 K", "program": "The DFT code and BoltzTraP2 26.3.1", "known_error": "We have no test on magnets, whose masses depend strongly on the functional and the U."}, "notes": ["A carrier's mass is the harmonic mean over directions.", "The distance to the next band is the least at one k-point, among the states within 0.1 eV of the edge.", "The masses are averaged over magnetic domains.", "The moments are held in their order, which a real crystal may have lost at 300 K. Another order, even of nearly the same energy, can halve or double a heavy mass.", "These masses can depend strongly on the U, and with the same U two codes differed by a quarter in one of our tests. Real carriers in such a crystal may hop as small polarons, which are left out.", "The remaining notes are on the crystal's structure and ground state.", "In our tests on oxides, the gap in r²SCAN with a U missed measured ones by 0.5 eV on average, and was about as often too wide as too narrow.", "r²SCAN+U can choose the wrong magnetic order, or give one to a crystal that really has none."], "structure": {"cell": {"a": 4.716, "c": 9.378}, "sites": [["Fe", "2a", 0, 0, 0], ["In", "2a", 0, 0, 0.3302], ["Te", "2a", 0, 0, 0.6645], ["O", "4c", 0.182, 0.182, 0.8249], ["O", "4c", 0.1966, 0.1966, 0.5135], ["O", "4c", 0.2101, 0.2101, 0.1571]], "relaxed_in": "r²SCAN+U (U = 2.5 eV on Fe)", "starting_structure": "a calculated one from the Alexandria database"}, "values": {"electron_mass_mₑ": 1.6, "electron_masses_by_direction_mₑ": {"in the ab plane": 1.8, "along c": 1.3}, "electron_density_of_states_mass_mₑ": 1.0, "effective_density_of_conduction_states_at_300_K_per_cm3": 2.5e+19, "distance_to_the_next_conduction_band_of_its_spin_eV": 0.04, "hole_mass_mₑ": 2.0, "hole_masses_by_direction_mₑ": {"in the ab plane": 1.9, "along c": 2.3}, "hole_density_of_states_mass_mₑ": 1.9, "effective_density_of_valence_states_at_300_K_per_cm3": 6.4e+19, "distance_to_the_next_valence_band_of_its_spin_eV": 0.21}, "ground_state": {"method": "r²SCAN+U", "program": "dft", "energy_above_hull_meV_per_atom": 25, "magnetic_order": "antiferromagnetic"}, "notes_on_the_results": {"notes": ["The magnetic cell is twice as large as the crystal's primitive cell. That folds the bands, so the next band can be the same one, brought from another wavevector."]}, "run_times": {"this_property": ["r²SCAN+U single point with band energies, 6 runs (36 atoms, 96 k-points, spin-polarised): from 82 s (bands at 52 k-points) to 6.5 min (bands at 320 k-points) on 16 vCPUs (AMD EPYC), summing to 25 min.", "BoltzTraP2, band interpolation and Boltzmann transport (36 atoms, 26 bands, 732 irreducible k-points): 34 s on 4 vCPUs (Intel Xeon).", "Together these used 6.7 vCPU-hours."]}}